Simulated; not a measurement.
{"formula": "Sr2PdAg3Zn4", "space_group": "P-4m2", "property": "orbital make-up of the electronic states", "method": {"name": "r²SCAN, with Löwdin's projections of the states", "program": "our DFT code", "known_error": "In our tests on 61 crystals, our DFT code and VASP agreed within 0.05 eV on a centre and 1 point on a share nine times in ten, but another choice of orbitals often changes a share by 10 to 60% of itself, and typically moves a centre by 0.1 eV, or by 0.3 for an early metal's d and 0.7 for a metal's p."}, "notes": ["Our DFT code projects the states on free atoms' orbitals, made orthogonal by Löwdin's method, and our own script averages over energy, so counts and shares are approximate.", "A shell's centre is the mean energy of the middle 80% of its filled states, over all its element's atoms, and its marks are the means around their 10% and 90% points. Its count includes its share of the bonds, so a formally empty shell has one too.", "In our tests against measurement (in arXiv:1505.05245 and arXiv:2007.11150), r²SCAN put the d states of Zn and Cd 1.6 to 3.2 eV too high.", "Energies are from the Fermi level, and states are counted down to −12 eV, or −17 for Zn 3d. A shell may have gaps between its marks, so its centre is a mean and needn't be a level. Weight in a distant band can pull a mark far out, and the centre too.", "Densities of states are of both spins, and are converged to about 5%, except beside narrow peaks and in dips. Those at the Fermi level are averaged over about 0.1 eV, so beside a steep edge they take in its tail.", "The empty d shell of Sr is projected on for the shares, and not for the counts.", "The d shell of Sr is wide enough to take in part of the neighbours' states, so its weight at the Fermi level can be too high."], "caution": "Some of these results are doubtful; see the notes after them.", "values": {"filled_shells": {"Pd 4d": {"electrons_per_atom": 9.7, "centre_eV": -2.84, "lower_mark_eV": -4.1, "upper_mark_eV": -2.0}, "Ag 4d": {"electrons_per_atom": 9.9, "centre_eV": -5.27, "lower_mark_eV": -6.4, "upper_mark_eV": -4.6}, "Zn 3d": {"electrons_per_atom": 10.0, "centre_eV": -7.48, "lower_mark_eV": -7.7, "upper_mark_eV": -6.9}}, "states_at_the_fermi_level_per_eV_per_atom": 0.44, "mean_states_per_eV_per_atom_in_ranges_from_the_fermi_level": {"−1.5 to 0 eV": 0.34, "−0.3 to 0 eV": 0.43, "0 to 0.3 eV": 0.48, "0 to 1.5 eV": 0.48}, "shares_at_the_fermi_level_percent": {"Sr 4d": 28, "Pd 4d": 4, "Ag 4d": 3, "the rest": 64}, "states_at_the_fermi_level_per_eV_per_atom_of_its_element": {"Sr 4d": 0.63, "Pd 4d": 0.19, "Ag 4d": 0.039, "Zn 3d": 0.005}}, "structure": {"cell": {"a": 4.539, "c": 10.277}, "sites": [["Sr", "2g", 0, 0.5, 0.2429], ["Pd", "1a", 0, 0, 0], ["Ag", "1b", 0.5, 0.5, 0], ["Ag", "2g", 0, 0.5, 0.6289], ["Zn", "1c", 0.5, 0.5, 0.5], ["Zn", "1d", 0, 0, 0.5], ["Zn", "2g", 0, 0.5, 0.8815]], "relaxed_in": "r²SCAN", "starting_structure": "a calculated one from the Alexandria database"}, "ground_state": {"method": "r²SCAN", "program": "our DFT code", "energy_above_hull_meV_per_atom": 57, "magnetic_order": "none"}, "notes_on_the_results": {"notes": ["Within 1.5 eV of the Fermi level the density of states, per eV and atom and averaged over about 0.1 eV, is highest (0.51) at +0.75 eV. Within 1.5 eV of the Fermi level it is lowest (0.25) at the lower end of that range.", "The rest of the states lies in shells that aren't named, such as most elements' outer s, or in no orbital, as between the atoms. At the Fermi level it is so large that the named shells are a poor description. Most metals' empty p shells aren't projected on, so their neighbours' counts and shares take in part of that weight."]}, "run_times": {"this_property": ["Our DFT code, r²SCAN single point with density of states, 2 runs (10 atoms, 256 k-points, 1,575-point k-mesh for the density of states): 33 to 43 s each on 16 vCPUs (AMD EPYC).", "Of these, the runs added for the analysis of the shells (methods run: r²SCAN) used 8.8 vCPU-minutes.", "Of these, the runs added for the analysis of the Fermi level (methods run: r²SCAN) used 11 vCPU-minutes.", "A calculation may also rest on runs that weren't added for it."]}}